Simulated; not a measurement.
{"series": "Si2H6* + Br* → SiH3SiH2* + HBr* on tetragonal WSi₂(112)", "what_changes": "the layer that covers the face", "about": "These values are gathered from the members' own records, and the series may have further members that aren't given here. A pair of members is compared in the methods that have both. The methods disagree on it if two put it in opposite orders, each by more than any stated margin, and it's otherwise too close to tell if one is within that margin. Signs are counted likewise. A percentage is null where the mean size is within the margin. Agreement between methods doesn't show that they're right.", "quantities": [{"quantity": "the top above the reactants, in eV", "methods_and_checks": ["Plane-wave PAW DFT. rev-vdW-DF2 made the structures and vibrations, from starts that learned potentials proposed, and r²SCAN+rVV10, optB88-vdW and RPBE are single points on those structures. optB88-vdW is close kin to rev-vdW-DF2, so their agreement shows little. RPBE has no dispersion, so it binds large fragments too weakly, to the slab and to each other. A star marks what is adsorbed. Energies are electronic, with no zero-point energy unless they say so. PET-MAD ran with D3 dispersion. A covered cell keeps its whole layer, and no barrier to getting through that is counted. Against 15 barriers of small molecules on Ru, Rh, Ir and NiAl, derived from measurements (three are those of functionals that match molecular beams, one of them RPBE), the mean absolute error was 0.41 eV (46% of the mean size) in rev-vdW-DF2, 0.50 (55%) in r²SCAN+rVV10, 0.35 (39%) in optB88-vdW and 0.16 (18%) in RPBE. On average rev-vdW-DF2 put the 7 from the gas 0.56 eV (77%) too low, the 5 splittings on the surface 0.29 eV (31%) too low and the 3 recombinations 0.28 eV (22%) too high. In rev-vdW-DF2, 29 differences between them of over 0.2 eV (0.87 on average) were 58% off, and 86% had the right sign. So rev-vdW-DF2 missed our pass mark (0.2 eV and 25%, with differences under 50% off and 85% right in sign). RPBE met it. Trends between faces are barely tested. No measured case had a halogen, a precursor or a large ligand, or was on Mo or a silicide. That check is of clean faces. Among spectators only two values were checked, water's binding among O on Ru and CO's barrier to burning among O on Rh (with 0.44 of a layer, against the measured 0.5), and the mean absolute error was 0.18 eV (20% of the mean size) in rev-vdW-DF2, 0.33 (37%) in r²SCAN+rVV10, 0.18 (21%) in optB88-vdW and 0.27 (30%) in RPBE. These are too few for a pass."], "members": [{"member": "none", "rev-vdW-DF2": 1.24, "r²SCAN+rVV10": 1.29, "optB88-vdW": 1.33, "RPBE": 1.51}, {"member": "Br*, 8 in the cell, or 6.4 a nm²", "note": "Its own record lists doubts. ", "rev-vdW-DF2": 2.06, "r²SCAN+rVV10": 2.17, "optB88-vdW": 2.21, "RPBE": 2.57}], "agreement": {"margin": 0.05, "all methods but RPBE": {"on_each_member's_sign": {"agree": 2, "disagree": 0}, "on_each_pair's_order": {"agree": 1, "disagree": 0}}, "all methods": {"on_each_member's_sign": {"agree": 2, "disagree": 0}, "on_each_pair's_order": {"agree": 1, "disagree": 0}}, "r²SCAN+rVV10 against rev-vdW-DF2": {"on_each_member's_sign": {"agree": 2, "disagree": 0}, "on_each_pair's_order": {"agree": 1, "disagree": 0}, "mean_difference": 0.08, "mean_absolute_difference_as_percent_of_the_mean_size": 4.8, "mean_absolute_difference_in_changes_between_members_as_percent_of_their_mean_size": 7.3}, "optB88-vdW against rev-vdW-DF2": {"on_each_member's_sign": {"agree": 2, "disagree": 0}, "on_each_pair's_order": {"agree": 1, "disagree": 0}, "mean_difference": 0.12, "mean_absolute_difference_as_percent_of_the_mean_size": 7.3, "mean_absolute_difference_in_changes_between_members_as_percent_of_their_mean_size": 7.3}, "RPBE against rev-vdW-DF2": {"on_each_member's_sign": {"agree": 2, "disagree": 0}, "on_each_pair's_order": {"agree": 1, "disagree": 0}, "mean_difference": 0.39, "mean_absolute_difference_as_percent_of_the_mean_size": 23.6, "mean_absolute_difference_in_changes_between_members_as_percent_of_their_mean_size": 29.3}}}]}